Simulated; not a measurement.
{"formula": "NbO2", "space_group": "I4_1/a", "property": "relaxed structure and ground state", "method": {"name": "PBEsol", "program": "VASP 6.6.1", "in_general": "The crystal is relaxed with density functional theory in VASP, a plane-wave PAW code, using PBEsol, a GGA functional, with spin. DFT starts from a learned potential's guess (PET-MAD or PET-OMat) where that lies near the starting structure, and from the starting structure too where the guess goes far. A few collinear magnetic orders are tried wherever a moment survives, and the relaxation keeps the starting symmetry unless such an order lowers it. All this is at 0 K, for perfectly ordered crystals, without zero-point energy, spin–orbit coupling, a Hubbard U or long-range dispersion forces. VASP gives the energies, forces and stresses, and our own optimiser moves the atoms and the cell, with the stress corrected for the finite cutoff."}, "structure": {"origin_choice": 2, "cell": {"a": 13.632, "c": 5.995}, "sites": [["Nb", "16f", 0.1127, 0.1225, 0.4742], ["Nb", "16f", 0.1247, 0.3826, 0.2216], ["O", "16f", 0.0135, 0.3729, -0.0182], ["O", "16f", 0.028, 0.377, 0.5076], ["O", "16f", 0.1246, 0.0234, 0.749], ["O", "16f", 0.1259, 0.0126, 0.2551]], "relaxed_in": "PBEsol", "starting_structure": "a measured one from the Crystallography Open Database", "before_relaxation": {"space_group": "I4_1/a", "origin_choice": 2, "cell": {"a": 13.7, "c": 5.987}, "sites": [["Nb", "16f", 0.118, 0.125, 0.483], ["Nb", "16f", 0.125, 0.383, 0.234], ["O", "16f", 0.014, 0.37, 0.001], ["O", "16f", 0.029, 0.375, 0.501], ["O", "16f", 0.124, 0.03, 0.743], ["O", "16f", 0.132, 0.016, 0.253]]}}, "values": {"volume_Å3_per_atom": 11.61, "density_g_per_cm3": 5.96, "formation_energy_eV_per_atom": -2.62, "band_gap_eV": 0.4, "least_direct_gap_eV": 0.53, "magnetic_order": "none"}, "measured": ["Measured at an unlisted temperature: a = 13.700 Å and c = 5.987 Å (Arkiv foer Kemi 19, 435, 1962; COD 1538349). The relaxed volume is 0.9% smaller. In the measured cell, the relaxed fractional coordinates put every atom within 0.13 Å of its measured place."], "notes_on_the_results": {"notes": ["Relaxed NbO₂: space group I4_1/a, 48 atoms in the primitive cell, 11.61 Å³ per atom, 5.96 g/cm³", "Neighbours: Nb1 has 6 O at 1.93 to 2.14 Å and 1 Nb at 2.69 Å [NbO₆ octahedron, uneven bonds, angles 79 to 100°]. Nb2 has 6 O at 1.93 to 2.18 Å and 1 Nb at 2.69 Å [NbO₆ octahedron, uneven bonds, angles 77 to 97°]. O1 has 3 Nb (1 at 1.99, 1 at 2.01 and 1 at 2.09 Å). O2 has 3 Nb (1 at 1.93, 1 at 2.11 and 1 at 2.16 Å). O3 has 3 Nb (1 at 1.93, 1 at 2.14 and 1 at 2.18 Å). O4 has 3 Nb (1 at 2.00 and 2 at 2.05 Å).", "Formation energy: −2.620 eV per atom, from bcc Nb (space group Im-3m) and O₂ molecules.", "Magnetism: no moments. No lower state came from starting with parallel or opposed spins.", "Band gap (PBEsol): 0.40 eV, indirect, from a point near k = (0, 0, 0.5) to a point near k = (0.08, 0.08, 0). The least direct gap is 0.53 eV, at a point near k = (0, 0, 0.22). Here k is in the reciprocal axes of the conventional cell."]}, "run_times": {"this_calculation": ["The learned potential PET-MAD, first guess at the structure, which DFT may not use (48 atoms): 16 s on 4 vCPUs (Intel Xeon).", "VASP, PBEsol single point, 5 runs (48 atoms): from 2.6 min (24 k-points, light settings) to 33 min (24 k-points, spin-polarised, light settings) on 32 vCPUs, summing to 53 min.", "The learned potential PET-OMat, finite-difference Hessian to precondition DFT's relaxation (48 atoms): 13 s on 4 vCPUs (Intel Xeon).", "VASP, PBEsol relaxation (48 atoms, 24 k-points, 6 steps): 27 min on 32 vCPUs (AMD EPYC).", "VASP, PBEsol single point with band energies (48 atoms, 45 k-points, bands at 73 k-points): 37 min on 32 vCPUs (AMD EPYC).", "Together these used 62 vCPU-hours."]}}